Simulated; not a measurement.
{"formula": "NaCHN4·H2O", "space_group": "Pmma", "property": "effective masses", "method": {"name": "r²SCAN+rVV10 without spin–orbit coupling or phonons, as the bare bands' conductivity masses, averaged over each edge's carriers at 300 K", "program": "The DFT code and BoltzTraP2 26.3.1", "known_error": "In our tests against HSE06 with spin–orbit coupling, r²SCAN's mean masses were 8% off for the electrons of 12 semiconductors and 13% off for the holes of nine, which were mostly too light."}, "notes": ["The layers lie in the ab plane.", "A carrier's mass is the harmonic mean over directions.", "The distance to the next band is the least at one k-point, among the states within 0.1 eV of the edge.", "Values are capped at 50 mₑ. A heavier mass is only rough, and the interpolation's noise can make it far too light.", "Coordinates of k are in the reciprocal axes of the conventional cell.", "The remaining notes are on the crystal's structure and ground state.", "The gap in r²SCAN+rVV10 is typically 20 to 30% too narrow, by our tests."], "values": {"electron_mass_mₑ": 2.5, "electron_masses_by_direction_mₑ": {"along a": 1.6, "along c": 2.1, "along b": 9.2}, "electron_mass_within_layers_mₑ": 2.8, "electron_density_of_states_mass_mₑ": 2.8, "effective_density_of_conduction_states_at_300_K_per_cm3": 1.2e+20, "conduction_bottom_at": "zone-boundary point k = (0, 0.5, 0)", "distance_to_the_next_conduction_band_eV": 0.81, "hole_mass_mₑ": 1.8, "hole_masses_by_direction_mₑ": {"along a": 1.0, "along c": 1.5, "along b": "over 50"}, "hole_mass_within_layers_mₑ": 2.0, "hole_density_of_states_mass_mₑ": 4.1, "effective_density_of_valence_states_at_300_K_per_cm3": 2.1e+20, "valence_top_at": "Γ", "distance_to_the_next_valence_band_eV": 0.54}, "structure": {"cell": {"a": 6.236, "b": 5.798, "c": 5.548}, "sites": [["Na", "2a", 0, 0, 0], ["C", "2f", 0.25, 0.5, 0.006], ["O", "2e", 0.25, 0, 0.6819], ["N", "4k", 0.25, 0.31, 0.1411], ["N", "4k", 0.25, 0.3877, 0.3692], ["H", "2f", 0.25, 0.5, 0.8111], ["H", "4k", 0.25, 0.1356, 0.5757]], "relaxed_in": "r²SCAN+rVV10", "starting_structure": "a measured one from the Crystallography Open Database"}, "ground_state": {"method": "r²SCAN+rVV10", "program": "dft", "energy_above_hull_meV_per_atom": 197, "magnetic_order": "none"}, "notes_on_the_results": {"notes": ["The valence band comes within 0.02 eV of its top at the zone-boundary point k = (0, 0.5, 0) too.", "Holes, whose edge lies at Γ: 1.01 mₑ along a, 1.50 along c and 2400 along b, with a harmonic mean of 1.81. Within the layers the mass runs from 1.01 mₑ along a to 2400 along b, with a harmonic mean of 2.02, or 1.98 with the heavier counted as 50. Their band comes within 0.02 eV of that edge at the zone-boundary point k = (0, 0.5, 0), where the gap counts as direct. Their density-of-states mass, with all bands and valleys, is 4.12 mₑ. At the edge's own wavevector, the next band lies 0.64 eV lower. Among the states within 0.1 eV of the edge, that vertical distance falls to about 0.54 eV.", "The remaining notes are on the crystal's structure and ground state.", "Its volume ends 6% smaller than in the measured structure from which it began. The calculation leaves out thermal and zero-point expansion."]}, "run_times": {"this_property": ["r²SCAN+rVV10 single point with band energies, 5 runs (20 atoms, 48 k-points): from 6 s (bands at 54 k-points) to 10 s (bands at 222 k-points) on 16 vCPUs (AMD EPYC), summing to 41 s.", "BoltzTraP2, band interpolation and Boltzmann transport (20 atoms, 2 bands, 503 irreducible k-points): 3 s on 4 vCPUs (Intel Xeon).", "Together these used 11 vCPU-minutes."]}}